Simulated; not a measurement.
{"formula": "SrCuGaGe2", "space_group": "I-4m2", "property": "Bader charges", "method": {"name": "r²SCAN, with Bader's analysis of the density", "program": "our DFT code", "known_error": "In our tests on over 100 crystals, our DFT code's and VASP's mean charges of an element differed by 0.01 e in the median, and by about 0.3 e at most, in perchlorates, where our DFT code's match a calculation with all the electrons."}, "notes": ["A Bader charge is not an oxidation state: in a salt it's usually smaller, and in an alloy it also counts how the atoms share the space.", "Our own script averages the atoms' charges, and gives any maximum of the density on a bond between two like atoms of a non-metal or metalloid to those atoms.", "Electrons between the atoms, as in an electride, count as an atom's unless the density has a maximum there."], "structure": {"cell": {"a": 4.367, "c": 10.376}, "sites": [["Sr", "2a", 0, 0, 0], ["Cu", "2c", 0, 0.5, 0.25], ["Ga", "2d", 0, 0.5, 0.75], ["Ge", "4e", 0, 0, 0.3784]], "relaxed_in": "r²SCAN", "starting_structure": "a calculated one from the Alexandria database"}, "values": {"mean_charges_e": {"Sr": 1.38, "Cu": -0.14, "Ga": 0.12, "Ge": -0.68}, "mean_basin_volumes_Å3": {"Sr": 18.6, "Cu": 16.5, "Ga": 17.9, "Ge": 23.0}}, "ground_state": {"method": "r²SCAN", "program": "our DFT code", "energy_above_hull_meV_per_atom": 48, "magnetic_order": "none"}, "run_times": {"this_property": ["Our DFT code, r²SCAN single point with Bader charges (5 atoms, 864 k-points): 14 s on 4 vCPUs (AMD EPYC)."]}}